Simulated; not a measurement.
{"material": "amorphous Be₂Ga₂O₅ on 4H-SiC", "family": "amorphous insulators on GaN and silicon carbide", "design": {"channel": "4H-SiC", "host": "Be", "guest": "Ga", "share": 0.5, "nitrogen": 0}, "what": "one periodic stack of amorphous Be₂Ga₂O₅ and 4H-SiC(0001), with two interfaces", "formula": "Be28Ga28C120H24O82Si120", "method": "Quenched from the melt with the learned potential PET-MAD, and partly relaxed in r²SCAN with the channel's inner planes held. The barriers use this stack's line-up, HSE06 edges for the channel, and dielectric-dependent PBE0 edges for the vibrating glass. The channel is two mirrored halves, whose backs are capped with hydrogen and face each other across a gap.", "check_against_measurements": {"summary": "Barriers for holes were compared with 18 photoemission values from three groups, mostly of simple oxides on GaN. A change of insulator within one group's values was 0.63 eV off, against 1.03 eV for predicting no change, but among the metal oxides alone it was hardly better than predicting no change. Barriers for electrons failed the same check (1.6 eV off, no better than no change), and oxynitrides, the interface's own dipole and the other properties are unchecked.", "properties": {"barrier for holes": {"bar": "missed, with an error in a change of 0.63 eV, where 0.5 was allowed and predicting no change gives 1.03", "least_change_taken_as_resolved": "0.65 eV"}}, "failed": {"barrier for electrons": "an error in a change of 1.63 eV, against a bar of 0.50 and 1.60 for predicting no change"}}, "known_limit": "Against 12 measured cases on GaN and SiC, ten of this method's conduction edges were within about 0.8 eV, as often high as low. MgO's was about 3 eV too low, and that of an oxide of Al and Ti 1.5 eV too high. So a change in the barrier for electrons between insulators was no better than predicting none.", "caveats": ["By our own rule, a cell is partly crystallised if its cations' strongest Bragg peak is over half a perfect crystal's. Glassy ones have 0.15 to 0.4 of it, and some lie between.", "The hybrid's gaps of these glasses can miss those of real films by about 2 eV either way. Silica's is 9.9 eV against a measured 8.9 (Afanas'ev and Stesmans, 2000), and MgO's barriers on GaN are 2.3 eV for holes and 0.1 for electrons, against a measured 1.2 and 2.8 (Supardan and colleagues, 2019)."], "quench_ps": 14.4, "partly_crystallised": false, "strongest_bragg_peak_of_the_cations": 0.181, "barriers_ev": {"electrons": -0.461, "holes": 3.282}, "r2scan_gap_at_one_k_point_ev": 1.806, "largest_force_left_ev_angstrom": 0.048, "structure_from_learned_potential": {"lattice_angstrom": [[9.228, 5.328, 0.0], [-9.228, 5.328, 0.0], [0.0, 0.0, 45.828]], "sites_fractional": [["Si", 0.9988, 0.5038, 0.5992], ["Si", 0.1656, 0.8346, 0.5984], ["Si", 0.9973, 0.0003, 0.5981], ["Si", 0.162, 0.3304, 0.5979], ["Si", 0.3316, 0.6649, 0.5965], ["Si", 0.3299, 0.1634, 0.5979], ["Si", 0.4944, 0.497, 0.5976], ["Si", 0.6673, 0.8325, 0.5974], ["Si", 0.4976, 0.9944, 0.5998], ["Si", 0.6628, 0.3357, 0.5985], ["Si", 0.8351, 0.6727, 0.5984], ["Si", 0.8323, 0.1663, 0.5987], ["C", 0.1652, 0.6666, 0.5841], ["C", 0.3339, 0.9988, 0.5848], ["C", 0.1634, 0.1654, 0.5843], ["C", 0.3289, 0.4966, 0.5838], ["C", 0.5003, 0.8317, 0.584], ["C", 0.4968, 0.3325, 0.5839], ["C", 0.6645, 0.6644, 0.5848], ["C", 0.8313, 0.0005, 0.5839], ["C", 0.6646, 0.1666, 0.5862], ["C", 0.8316, 0.5023, 0.5852], ["C", 0.9995, 0.8364, 0.5837], ["C", 0.9973, 0.3349, 0.585], ["Si", 0.166, 0.6665, 0.5432], ["Si", 0.3336, 0.9996, 0.5436], ["Si", 0.1659, 0.1661, 0.5432], ["Si", 0.3322, 0.4989, 0.5429], ["Si", 0.5001, 0.8334, 0.543], ["Si", 0.4995, 0.3332, 0.543], ["Si", 0.6665, 0.6662, 0.5433], ["Si", 0.8329, 0.0001, 0.543], ["Si", 0.6661, 0.1665, 0.544], ["Si", 0.8332, 0.5007, 0.5436], ["Si", 1.0, 0.8341, 0.5431], ["Si", 0.9994, 0.3339, 0.5435], ["C", 0.1667, 0.5, 0.5294], ["C", 0.3333, 0.8333, 0.5294], ["C", 0.1667, 1.0, 0.5294], ["C", 0.3333, 0.3333, 0.5294], ["C", 0.5, 0.6667, 0.5294], ["C", 0.5, 0.1667, 0.5294], ["C", 0.6667, 0.5, 0.5294], ["C", 0.8333, 0.8333, 0.5294], ["C", 0.6667, 1.0, 0.5294], ["C", 0.8333, 0.3333, 0.5294], ["C", 0.0, 0.6667, 0.5294], ["C", 0.0, 0.1667, 0.5294], ["Si", 0.1667, 0.5, 0.4881], ["Si", 0.3333, 0.8333, 0.4881], ["Si", 0.1667, 1.0, 0.4881], ["Si", 0.3333, 0.3333, 0.4881], ["Si", 0.5, 0.6667, 0.4881], ["Si", 0.5, 0.1667, 0.4881], ["Si", 0.6667, 0.5, 0.4881], ["Si", 0.8333, 0.8333, 0.4881], ["Si", 0.6667, 1.0, 0.4881], ["Si", 0.8333, 0.3333, 0.4881], ["Si", 0.0, 0.6667, 0.4881], ["Si", 0.0, 0.1667, 0.4881], ["C", 0.1667, 0.6667, 0.4743], ["C", 0.3333, 0.0, 0.4743], ["C", 0.1667, 0.1667, 0.4743], ["C", 0.3333, 0.5, 0.4743], ["C", 0.5, 0.8333, 0.4743], ["C", 0.5, 0.3333, 0.4743], ["C", 0.6667, 0.6667, 0.4743], ["C", 0.8333, 0.0, 0.4743], ["C", 0.6667, 0.1667, 0.4743], ["C", 0.8333, 0.5, 0.4743], ["C", 0.0, 0.8333, 0.4743], ["C", 0.0, 0.3333, 0.4743], ["Si", 0.1667, 0.6667, 0.4331], ["Si", 0.3333, 0.0, 0.4331], ["Si", 0.1667, 0.1667, 0.4331], ["Si", 0.3333, 0.5, 0.4331], ["Si", 0.5, 0.8333, 0.4331], ["Si", 0.5, 0.3333, 0.4331], ["Si", 0.6667, 0.6667, 0.4331], ["Si", 0.8333, 0.0, 0.4331], ["Si", 0.6667, 0.1667, 0.4331], ["Si", 0.8333, 0.5, 0.4331], ["Si", 0.0, 0.8333, 0.4331], ["Si", 0.0, 0.3333, 0.4331], ["C", 1.0, 0.5, 0.4195], ["C", 0.1667, 0.8333, 0.4195], ["C", 0.0, 0.0, 0.4195], ["C", 0.1667, 0.3333, 0.4195], ["C", 0.3333, 0.6667, 0.4195], ["C", 0.3333, 0.1667, 0.4195], ["C", 0.5, 0.5, 0.4195], ["C", 0.6667, 0.8333, 0.4195], ["C", 0.5, 1.0, 0.4195], ["C", 0.6667, 0.3333, 0.4195], ["C", 0.8333, 0.6667, 0.4195], ["C", 0.8333, 0.1667, 0.4195], ["Si", 1.0, 0.5, 0.3782], ["Si", 0.1667, 0.8333, 0.3782], ["Si", 0.0, 0.0, 0.3782], ["Si", 0.1667, 0.3333, 0.3782], ["Si", 0.3333, 0.6667, 0.3782], ["Si", 0.3333, 0.1667, 0.3782], ["Si", 0.5, 0.5, 0.3782], ["Si", 0.6667, 0.8333, 0.3782], ["Si", 0.5, 1.0, 0.3782], ["Si", 0.6667, 0.3333, 0.3782], ["Si", 0.8333, 0.6667, 0.3782], ["Si", 0.8333, 0.1667, 0.3782], ["C", 0.1667, 0.6667, 0.3645], ["C", 0.3333, 0.0, 0.3645], ["C", 0.1667, 0.1667, 0.3645], ["C", 0.3333, 0.5, 0.3645], ["C", 0.5, 0.8333, 0.3645], ["C", 0.5, 0.3333, 0.3645], ["C", 0.6667, 0.6667, 0.3645], ["C", 0.8333, 0.0, 0.3645], ["C", 0.6667, 0.1667, 0.3645], ["C", 0.8333, 0.5, 0.3645], ["C", 0.0, 0.8333, 0.3645], ["C", 0.0, 0.3333, 0.3645], ["H", 0.1667, 0.6667, 0.3411], ["H", 0.3333, 0.0, 0.3411], ["H", 0.1667, 0.1667, 0.3411], ["H", 0.3333, 0.5, 0.3411], ["H", 0.5, 0.8333, 0.3411], ["H", 0.5, 0.3333, 0.3411], ["H", 0.6667, 0.6667, 0.3411], ["H", 0.8333, 0.0, 0.3411], ["H", 0.6667, 0.1667, 0.3411], ["H", 0.8333, 0.5, 0.3411], ["H", 0.0, 0.8333, 0.3411], ["H", 0.0, 0.3333, 0.3411], ["Si", 0.0029, 0.5016, 0.9998], ["Si", 0.1753, 0.842, 0.9984], ["Si", 0.9995, 0.001, 0.0012], ["Si", 0.1679, 0.3386, 0.9991], ["Si", 0.3382, 0.6701, 0.9985], ["Si", 0.3359, 0.1756, 0.9997], ["Si", 0.506, 0.5055, 0.0002], ["Si", 0.6678, 0.8354, 0.0015], ["Si", 0.5057, 0.011, 0.9995], ["Si", 0.6758, 0.3383, 0.999], ["Si", 0.8389, 0.6697, 0.9997], ["Si", 0.832, 0.1639, 0.0003], ["C", 0.1705, 0.6707, 0.0121], ["C", 0.3379, 0.0076, 0.0133], ["C", 0.1671, 0.1706, 0.0132], ["C", 0.3365, 0.503, 0.0135], ["C", 0.5015, 0.8395, 0.0132], ["C", 0.5067, 0.338, 0.0129], ["C", 0.6728, 0.6708, 0.0141], ["C", 0.8343, 0.0014, 0.015], ["C", 0.6709, 0.1717, 0.0141], ["C", 0.838, 0.5046, 0.0136], ["C", 0.0051, 0.836, 0.0131], ["C", 0.9996, 0.3338, 0.0134], ["Si", 0.1675, 0.6674, 0.0541], ["Si", 0.3341, 0.0012, 0.0546], ["Si", 0.1668, 0.1676, 0.0547], ["Si", 0.3336, 0.5005, 0.0546], ["Si", 0.4998, 0.8344, 0.0546], ["Si", 0.5014, 0.3339, 0.0545], ["Si", 0.6679, 0.6672, 0.0551], ["Si", 0.8334, 0.0004, 0.0555], ["Si", 0.6672, 0.1675, 0.055], ["Si", 0.8338, 0.5007, 0.0548], ["Si", 0.0009, 0.8335, 0.0547], ["Si", 0.9999, 0.3333, 0.0547], ["C", 0.1667, 0.5, 0.0686], ["C", 0.3333, 0.8333, 0.0686], ["C", 0.1667, 1.0, 0.0686], ["C", 0.3333, 0.3333, 0.0686], ["C", 0.5, 0.6667, 0.0686], ["C", 0.5, 0.1667, 0.0686], ["C", 0.6667, 0.5, 0.0686], ["C", 0.8333, 0.8333, 0.0686], ["C", 0.6667, 1.0, 0.0686], ["C", 0.8333, 0.3333, 0.0686], ["C", 0.0, 0.6667, 0.0686], ["C", 0.0, 0.1667, 0.0686], ["Si", 0.1667, 0.5, 0.1099], ["Si", 0.3333, 0.8333, 0.1099], ["Si", 0.1667, 1.0, 0.1099], ["Si", 0.3333, 0.3333, 0.1099], ["Si", 0.5, 0.6667, 0.1099], ["Si", 0.5, 0.1667, 0.1099], ["Si", 0.6667, 0.5, 0.1099], ["Si", 0.8333, 0.8333, 0.1099], ["Si", 0.6667, 1.0, 0.1099], ["Si", 0.8333, 0.3333, 0.1099], ["Si", 0.0, 0.6667, 0.1099], ["Si", 0.0, 0.1667, 0.1099], ["C", 0.1667, 0.6667, 0.1236], ["C", 0.3333, 0.0, 0.1236], ["C", 0.1667, 0.1667, 0.1236], ["C", 0.3333, 0.5, 0.1236], ["C", 0.5, 0.8333, 0.1236], ["C", 0.5, 0.3333, 0.1236], ["C", 0.6667, 0.6667, 0.1236], ["C", 0.8333, 0.0, 0.1236], ["C", 0.6667, 0.1667, 0.1236], ["C", 0.8333, 0.5, 0.1236], ["C", 0.0, 0.8333, 0.1236], ["C", 0.0, 0.3333, 0.1236], ["Si", 0.1667, 0.6667, 0.1648], ["Si", 0.3333, 0.0, 0.1648], ["Si", 0.1667, 0.1667, 0.1648], ["Si", 0.3333, 0.5, 0.1648], ["Si", 0.5, 0.8333, 0.1648], ["Si", 0.5, 0.3333, 0.1648], ["Si", 0.6667, 0.6667, 0.1648], ["Si", 0.8333, 0.0, 0.1648], ["Si", 0.6667, 0.1667, 0.1648], ["Si", 0.8333, 0.5, 0.1648], ["Si", 0.0, 0.8333, 0.1648], ["Si", 0.0, 0.3333, 0.1648], ["C", 1.0, 0.5, 0.1784], ["C", 0.1667, 0.8333, 0.1784], ["C", 0.0, 0.0, 0.1784], ["C", 0.1667, 0.3333, 0.1784], ["C", 0.3333, 0.6667, 0.1784], ["C", 0.3333, 0.1667, 0.1784], ["C", 0.5, 0.5, 0.1784], ["C", 0.6667, 0.8333, 0.1784], ["C", 0.5, 1.0, 0.1784], ["C", 0.6667, 0.3333, 0.1784], ["C", 0.8333, 0.6667, 0.1784], ["C", 0.8333, 0.1667, 0.1784], ["Si", 1.0, 0.5, 0.2198], ["Si", 0.1667, 0.8333, 0.2198], ["Si", 0.0, 0.0, 0.2198], ["Si", 0.1667, 0.3333, 0.2198], ["Si", 0.3333, 0.6667, 0.2198], ["Si", 0.3333, 0.1667, 0.2198], ["Si", 0.5, 0.5, 0.2198], ["Si", 0.6667, 0.8333, 0.2198], ["Si", 0.5, 1.0, 0.2198], ["Si", 0.6667, 0.3333, 0.2198], ["Si", 0.8333, 0.6667, 0.2198], ["Si", 0.8333, 0.1667, 0.2198], ["C", 0.1667, 0.6667, 0.2335], ["C", 0.3333, 0.0, 0.2335], ["C", 0.1667, 0.1667, 0.2335], ["C", 0.3333, 0.5, 0.2335], ["C", 0.5, 0.8333, 0.2335], ["C", 0.5, 0.3333, 0.2335], ["C", 0.6667, 0.6667, 0.2335], ["C", 0.8333, 0.0, 0.2335], ["C", 0.6667, 0.1667, 0.2335], ["C", 0.8333, 0.5, 0.2335], ["C", 0.0, 0.8333, 0.2335], ["C", 0.0, 0.3333, 0.2335], ["H", 0.1667, 0.6667, 0.2569], ["H", 0.3333, 0.0, 0.2569], ["H", 0.1667, 0.1667, 0.2569], ["H", 0.3333, 0.5, 0.2569], ["H", 0.5, 0.8333, 0.2569], ["H", 0.5, 0.3333, 0.2569], ["H", 0.6667, 0.6667, 0.2569], ["H", 0.8333, 0.0, 0.2569], ["H", 0.6667, 0.1667, 0.2569], ["H", 0.8333, 0.5, 0.2569], ["H", 0.0, 0.8333, 0.2569], ["H", 0.0, 0.3333, 0.2569], ["Ga", 0.2386, 0.0809, 0.8326], ["O", 0.8268, 0.9258, 0.9218], ["O", 0.158, 0.3478, 0.9637], ["O", 0.3366, 0.3661, 0.6805], ["Ga", 0.7923, 0.4992, 0.7944], ["Ga", 0.3165, 0.637, 0.7127], ["O", 0.2988, 0.6544, 0.8807], ["O", 0.9149, 0.435, 0.8078], ["Be", 0.2269, 0.3642, 0.7583], ["O", 0.8528, 0.6611, 0.9625], ["Be", 0.4187, 0.8207, 0.757], ["O", 0.0454, 0.9799, 0.821], ["Be", 0.0902, 0.3023, 0.8962], ["O", 0.8692, 0.5076, 0.9136], ["O", 0.4837, 0.7424, 0.7782], ["O", 0.0519, 0.6111, 0.8587], ["O", 0.6677, 0.1696, 0.7374], ["O", 0.973, 0.4247, 0.7216], ["O", 0.6711, 0.0024, 0.6814], ["O", 0.3355, 0.1174, 0.9132], ["Be", 0.0025, 0.1627, 0.647], ["Ga", 0.5003, 0.6581, 0.945], ["Be", 0.8395, 0.8425, 0.648], ["Be", 0.8371, 0.9841, 0.891], ["Ga", 0.5247, 0.8326, 0.6542], ["O", 0.4381, 0.6769, 0.6812], ["O", 0.08, 0.2304, 0.7435], ["O", 0.0357, 0.8303, 0.9099], ["O", 0.3954, 0.9219, 0.9071], ["O", 0.9468, 0.6889, 0.7962], ["O", 0.5196, 0.7386, 0.9086], ["O", 0.5339, 0.2579, 0.6824], ["O", 0.9499, 0.1551, 0.6827], ["O", 0.803, 0.3065, 0.6777], ["O", 0.326, 0.1623, 0.633], ["Ga", 0.7841, 0.3647, 0.726], ["O", 0.2184, 0.558, 0.8247], ["O", 0.4036, 0.4565, 0.9151], ["Be", 0.8054, 0.984, 0.9518], ["O", 0.3522, 0.6732, 0.9632], ["Ga", 0.8844, 0.7167, 0.7024], ["O", 0.6919, 0.1672, 0.801], ["O", 0.3447, 0.6611, 0.6321], ["O", 0.0143, 0.8154, 0.7325], ["O", 0.1581, 0.482, 0.6841], ["O", 0.4885, 0.5676, 0.8476], ["Be", 0.0088, 0.7035, 0.6457], ["O", 0.2494, 0.7955, 0.8052], ["O", 0.965, 0.9986, 0.8726], ["Ga", 0.5608, 0.015, 0.7123], ["Ga", 0.3856, 0.7362, 0.8124], ["Ga", 0.3122, 0.2746, 0.9312], ["O", 0.2072, 0.9637, 0.7685], ["O", 0.8356, 0.8431, 0.6831], ["O", 0.8052, 0.1332, 0.9644], ["O", 0.4407, 0.3207, 0.7295], ["O", 0.2865, 0.3894, 0.7898], ["Ga", 0.9556, 0.6583, 0.8864], ["O", 0.4733, 0.4848, 0.6337], ["O", 0.1425, 0.1975, 0.9088], ["Ga", 0.6524, 0.8178, 0.7504], ["O", 0.5195, 0.0471, 0.9634], ["Be", 0.8032, 0.1588, 0.6674], ["O", 0.9728, 0.2082, 0.8111], ["O", 0.5461, 0.1268, 0.868], ["O", 0.5159, 0.8376, 0.7283], ["Ga", 0.217, 0.8835, 0.733], ["O", 0.9944, 0.5274, 0.6348], ["Ga", 0.6174, 0.488, 0.7381], ["Be", 0.4007, 0.7849, 0.9004], ["Be", 0.8656, 0.355, 0.9116], ["O", 0.6348, 0.5005, 0.8134], ["Be", 0.445, 0.1959, 0.7102], ["O", 0.1902, 0.8634, 0.9631], ["O", 0.1245, 0.3818, 0.866], ["O", 0.8559, 0.7112, 0.8594], ["Be", 0.9458, 0.0723, 0.7488], ["Ga", 0.0513, 0.311, 0.7096], ["O", 0.2571, 0.7333, 0.7381], ["Ga", 0.1533, 0.3482, 0.8271], ["Ga", 0.5402, 0.0753, 0.83], ["O", 0.0018, 0.6703, 0.6798], ["O", 0.7212, 0.2073, 0.9152], ["O", 0.7079, 0.4091, 0.7607], ["O", 0.7105, 0.3433, 0.9634], ["Ga", 0.4101, 0.5674, 0.885], ["O", 0.7568, 0.8522, 0.8336], ["O", 0.9776, 0.0052, 0.6343], ["Ga", 0.3481, 0.992, 0.9409], ["Be", 0.1639, 0.5513, 0.8628], ["Be", 0.6699, 0.9193, 0.8481], ["O", 0.854, 0.1673, 0.6345], ["O", 0.726, 0.0182, 0.8752], ["Ga", 0.6867, 0.6564, 0.8404], ["Be", 0.9184, 0.8904, 0.8472], ["Be", 0.8614, 0.2677, 0.8072], ["O", 0.8572, 0.7055, 0.6342], ["O", 0.3054, 0.4724, 0.7315], ["Be", 0.8532, 0.5062, 0.9489], ["O", 0.011, 0.3572, 0.9163], ["Be", 0.0628, 0.3998, 0.9477], ["Be", 0.6694, 0.3035, 0.6642], ["O", 0.333, 0.1843, 0.9643], ["O", 0.9271, 0.9782, 0.7757], ["Ga", 0.4443, 0.3167, 0.6544], ["O", 0.3917, 0.0905, 0.812], ["Ga", 0.0756, 0.6342, 0.8179], ["O", 0.8076, 0.9848, 0.7305], ["O", 0.6694, 0.8347, 0.9657], ["Be", 0.6084, 0.1147, 0.7704], ["O", 0.5022, 0.9732, 0.6349], ["O", 0.7499, 0.514, 0.7085], ["O", 0.6467, 0.3442, 0.6339], ["O", 0.5191, 0.519, 0.9651], ["O", 0.5237, 0.891, 0.8342], ["Be", 0.657, 0.1077, 0.8882], ["Be", 0.8197, 0.9771, 0.6961], ["Ga", 0.0092, 0.8586, 0.7746], ["O", 0.3833, 0.0264, 0.7129], ["Be", 0.3592, 0.3857, 0.7127], ["Be", 0.3889, 0.0445, 0.8859], ["O", 0.151, 0.321, 0.6343], ["Be", 0.9688, 0.0572, 0.8055], ["Ga", 0.9856, 0.4898, 0.6758], ["O", 0.6795, 0.8296, 0.6338], ["O", 0.4595, 0.9748, 0.7701], ["Ga", 0.9225, 0.8348, 0.9395], ["Ga", 0.3114, 0.4992, 0.656], ["Ga", 0.4319, 0.4185, 0.8166], ["Be", 0.6869, 0.1826, 0.9489], ["O", 0.6925, 0.6748, 0.7479], ["O", 0.9935, 0.489, 0.9636], ["O", 0.2837, 0.2726, 0.838], ["O", 0.1491, 0.824, 0.6329], ["O", 0.9685, 0.9866, 0.9658], ["Be", 0.3239, 0.957, 0.7889], ["O", 0.2424, 0.9959, 0.8662], ["Ga", 0.1291, 0.0273, 0.8934]]}, "structure_after_r2scan": {"lattice_angstrom": [[9.228, 5.328, 0.0], [-9.228, 5.328, 0.0], [0.0, 0.0, 45.828]], "sites_fractional": [["Si", 0.9981, 0.5008, 0.5982], ["Si", 0.1648, 0.8318, 0.5985], ["Si", 0.9965, 0.9975, 0.598], ["Si", 0.1617, 0.3281, 0.5978], ["Si", 0.3309, 0.6624, 0.5964], ["Si", 0.3296, 0.1611, 0.5979], ["Si", 0.4944, 0.4949, 0.5974], ["Si", 0.6665, 0.83, 0.5974], ["Si", 0.4967, 0.9919, 0.5999], ["Si", 0.6624, 0.3333, 0.5987], ["Si", 0.8345, 0.6698, 0.598], ["Si", 0.8318, 0.164, 0.5988], ["C", 0.1653, 0.6647, 0.5841], ["C", 0.3332, 0.9965, 0.585], ["C", 0.1632, 0.1632, 0.5844], ["C", 0.3286, 0.4945, 0.5839], ["C", 0.4995, 0.8296, 0.5841], ["C", 0.497, 0.3305, 0.5841], ["C", 0.6641, 0.6625, 0.5848], ["C", 0.8306, 0.9983, 0.584], ["C", 0.6642, 0.1647, 0.5866], ["C", 0.8307, 0.4997, 0.5851], ["C", 0.9992, 0.8341, 0.5837], ["C", 0.9968, 0.3322, 0.585], ["Si", 0.1663, 0.6663, 0.5431], ["Si", 0.3334, 0.9991, 0.5436], ["Si", 0.1658, 0.1657, 0.5432], ["Si", 0.3321, 0.4985, 0.5428], ["Si", 0.5001, 0.8331, 0.543], ["Si", 0.4995, 0.3328, 0.5431], ["Si", 0.6664, 0.6657, 0.5431], ["Si", 0.8327, 0.9997, 0.543], ["Si", 0.666, 0.1661, 0.544], ["Si", 0.8328, 0.5001, 0.5434], ["Si", 0.0001, 0.8339, 0.543], ["Si", 0.9994, 0.3334, 0.5433], ["C", 0.1667, 0.5, 0.5294], ["C", 0.3333, 0.8333, 0.5294], ["C", 0.1667, 1.0, 0.5294], ["C", 0.3333, 0.3333, 0.5294], ["C", 0.5, 0.6667, 0.5294], ["C", 0.5, 0.1667, 0.5294], ["C", 0.6667, 0.5, 0.5294], ["C", 0.8333, 0.8333, 0.5294], ["C", 0.6667, 1.0, 0.5294], ["C", 0.8333, 0.3333, 0.5294], ["C", 0.0, 0.6667, 0.5294], ["C", 0.0, 0.1667, 0.5294], ["Si", 0.1667, 0.5, 0.4881], ["Si", 0.3333, 0.8333, 0.4881], ["Si", 0.1667, 1.0, 0.4881], ["Si", 0.3333, 0.3333, 0.4881], ["Si", 0.5, 0.6667, 0.4881], ["Si", 0.5, 0.1667, 0.4881], ["Si", 0.6667, 0.5, 0.4881], ["Si", 0.8333, 0.8333, 0.4881], ["Si", 0.6667, 1.0, 0.4881], ["Si", 0.8333, 0.3333, 0.4881], ["Si", 0.0, 0.6667, 0.4881], ["Si", 0.0, 0.1667, 0.4881], ["C", 0.1667, 0.6667, 0.4743], ["C", 0.3333, 0.0, 0.4743], ["C", 0.1667, 0.1667, 0.4743], ["C", 0.3333, 0.5, 0.4743], ["C", 0.5, 0.8333, 0.4743], ["C", 0.5, 0.3333, 0.4743], ["C", 0.6667, 0.6667, 0.4743], ["C", 0.8333, 0.0, 0.4743], ["C", 0.6667, 0.1667, 0.4743], ["C", 0.8333, 0.5, 0.4743], ["C", 0.0, 0.8333, 0.4743], ["C", 0.0, 0.3333, 0.4743], ["Si", 0.1667, 0.6667, 0.4331], ["Si", 0.3333, 0.0, 0.4331], ["Si", 0.1667, 0.1667, 0.4331], ["Si", 0.3333, 0.5, 0.4331], ["Si", 0.5, 0.8333, 0.4331], ["Si", 0.5, 0.3333, 0.4331], ["Si", 0.6667, 0.6667, 0.4331], ["Si", 0.8333, 0.0, 0.4331], ["Si", 0.6667, 0.1667, 0.4331], ["Si", 0.8333, 0.5, 0.4331], ["Si", 0.0, 0.8333, 0.4331], ["Si", 0.0, 0.3333, 0.4331], ["C", 1.0, 0.5, 0.4195], ["C", 0.1667, 0.8333, 0.4195], ["C", 0.0, 0.0, 0.4195], ["C", 0.1667, 0.3333, 0.4195], ["C", 0.3333, 0.6667, 0.4195], ["C", 0.3333, 0.1667, 0.4195], ["C", 0.5, 0.5, 0.4195], ["C", 0.6667, 0.8333, 0.4195], ["C", 0.5, 1.0, 0.4195], ["C", 0.6667, 0.3333, 0.4195], ["C", 0.8333, 0.6667, 0.4195], ["C", 0.8333, 0.1667, 0.4195], ["Si", 1.0, 0.5, 0.3782], ["Si", 0.1667, 0.8333, 0.3782], ["Si", 0.0, 0.0, 0.3782], ["Si", 0.1667, 0.3333, 0.3782], ["Si", 0.3333, 0.6667, 0.3782], ["Si", 0.3333, 0.1667, 0.3782], ["Si", 0.5, 0.5, 0.3782], ["Si", 0.6667, 0.8333, 0.3782], ["Si", 0.5, 1.0, 0.3782], ["Si", 0.6667, 0.3333, 0.3782], ["Si", 0.8333, 0.6667, 0.3782], ["Si", 0.8333, 0.1667, 0.3782], ["C", 0.1667, 0.6667, 0.3645], ["C", 0.3333, 0.0, 0.3645], ["C", 0.1667, 0.1667, 0.3645], ["C", 0.3333, 0.5, 0.3645], ["C", 0.5, 0.8333, 0.3645], ["C", 0.5, 0.3333, 0.3645], ["C", 0.6667, 0.6667, 0.3645], ["C", 0.8333, 0.0, 0.3645], ["C", 0.6667, 0.1667, 0.3645], ["C", 0.8333, 0.5, 0.3645], ["C", 0.0, 0.8333, 0.3645], ["C", 0.0, 0.3333, 0.3645], ["H", 0.1667, 0.6667, 0.3411], ["H", 0.3333, 0.0, 0.3411], ["H", 0.1667, 0.1667, 0.3411], ["H", 0.3333, 0.5, 0.3411], ["H", 0.5, 0.8333, 0.3411], ["H", 0.5, 0.3333, 0.3411], ["H", 0.6667, 0.6667, 0.3411], ["H", 0.8333, 0.0, 0.3411], ["H", 0.6667, 0.1667, 0.3411], ["H", 0.8333, 0.5, 0.3411], ["H", 0.0, 0.8333, 0.3411], ["H", 0.0, 0.3333, 0.3411], ["Si", 0.0017, 0.4991, 0.9999], ["Si", 0.1723, 0.8382, 0.999], ["Si", 0.9995, 0.9993, 0.0014], ["Si", 0.1668, 0.3376, 0.9991], ["Si", 0.3368, 0.6698, 0.9992], ["Si", 0.335, 0.1737, 0.9989], ["Si", 0.5026, 0.5035, 0.9994], ["Si", 0.6686, 0.8357, 0.0027], ["Si", 0.5038, 0.0068, 0.9999], ["Si", 0.6734, 0.3347, 0.999], ["Si", 0.8366, 0.6659, 0.9999], ["Si", 0.8318, 0.1627, 0.0006], ["C", 0.1686, 0.6683, 0.0124], ["C", 0.3364, 0.0053, 0.013], ["C", 0.1668, 0.1692, 0.0129], ["C", 0.3352, 0.5021, 0.0135], ["C", 0.5012, 0.8377, 0.0138], ["C", 0.5054, 0.3369, 0.0123], ["C", 0.6707, 0.6682, 0.0138], ["C", 0.8351, 0.001, 0.0152], ["C", 0.669, 0.1687, 0.014], ["C", 0.8362, 0.5013, 0.0135], ["C", 0.003, 0.8334, 0.0132], ["C", 0.9985, 0.3322, 0.0136], ["Si", 0.167, 0.6667, 0.0543], ["Si", 0.3339, 0.001, 0.0545], ["Si", 0.1667, 0.1674, 0.0545], ["Si", 0.3334, 0.5002, 0.0545], ["Si", 0.4997, 0.8342, 0.055], ["Si", 0.5011, 0.3339, 0.0542], ["Si", 0.6674, 0.6664, 0.055], ["Si", 0.8337, 0.0005, 0.0557], ["Si", 0.6668, 0.167, 0.055], ["Si", 0.8335, 0.5001, 0.0548], ["Si", 0.0005, 0.8329, 0.0548], ["Si", 0.9995, 0.3329, 0.0548], ["C", 0.1667, 0.5, 0.0686], ["C", 0.3333, 0.8333, 0.0686], ["C", 0.1667, 1.0, 0.0686], ["C", 0.3333, 0.3333, 0.0686], ["C", 0.5, 0.6667, 0.0686], ["C", 0.5, 0.1667, 0.0686], ["C", 0.6667, 0.5, 0.0686], ["C", 0.8333, 0.8333, 0.0686], ["C", 0.6667, 1.0, 0.0686], ["C", 0.8333, 0.3333, 0.0686], ["C", 0.0, 0.6667, 0.0686], ["C", 0.0, 0.1667, 0.0686], ["Si", 0.1667, 0.5, 0.1099], ["Si", 0.3333, 0.8333, 0.1099], ["Si", 0.1667, 1.0, 0.1099], ["Si", 0.3333, 0.3333, 0.1099], ["Si", 0.5, 0.6667, 0.1099], ["Si", 0.5, 0.1667, 0.1099], ["Si", 0.6667, 0.5, 0.1099], ["Si", 0.8333, 0.8333, 0.1099], ["Si", 0.6667, 1.0, 0.1099], ["Si", 0.8333, 0.3333, 0.1099], ["Si", 0.0, 0.6667, 0.1099], ["Si", 0.0, 0.1667, 0.1099], ["C", 0.1667, 0.6667, 0.1236], ["C", 0.3333, 0.0, 0.1236], ["C", 0.1667, 0.1667, 0.1236], ["C", 0.3333, 0.5, 0.1236], ["C", 0.5, 0.8333, 0.1236], ["C", 0.5, 0.3333, 0.1236], ["C", 0.6667, 0.6667, 0.1236], ["C", 0.8333, 0.0, 0.1236], ["C", 0.6667, 0.1667, 0.1236], ["C", 0.8333, 0.5, 0.1236], ["C", 0.0, 0.8333, 0.1236], ["C", 0.0, 0.3333, 0.1236], ["Si", 0.1667, 0.6667, 0.1648], ["Si", 0.3333, 0.0, 0.1648], ["Si", 0.1667, 0.1667, 0.1648], ["Si", 0.3333, 0.5, 0.1648], ["Si", 0.5, 0.8333, 0.1648], ["Si", 0.5, 0.3333, 0.1648], ["Si", 0.6667, 0.6667, 0.1648], ["Si", 0.8333, 0.0, 0.1648], ["Si", 0.6667, 0.1667, 0.1648], ["Si", 0.8333, 0.5, 0.1648], ["Si", 0.0, 0.8333, 0.1648], ["Si", 0.0, 0.3333, 0.1648], ["C", 1.0, 0.5, 0.1784], ["C", 0.1667, 0.8333, 0.1784], ["C", 0.0, 0.0, 0.1784], ["C", 0.1667, 0.3333, 0.1784], ["C", 0.3333, 0.6667, 0.1784], ["C", 0.3333, 0.1667, 0.1784], ["C", 0.5, 0.5, 0.1784], ["C", 0.6667, 0.8333, 0.1784], ["C", 0.5, 1.0, 0.1784], ["C", 0.6667, 0.3333, 0.1784], ["C", 0.8333, 0.6667, 0.1784], ["C", 0.8333, 0.1667, 0.1784], ["Si", 1.0, 0.5, 0.2198], ["Si", 0.1667, 0.8333, 0.2198], ["Si", 0.0, 0.0, 0.2198], ["Si", 0.1667, 0.3333, 0.2198], ["Si", 0.3333, 0.6667, 0.2198], ["Si", 0.3333, 0.1667, 0.2198], ["Si", 0.5, 0.5, 0.2198], ["Si", 0.6667, 0.8333, 0.2198], ["Si", 0.5, 1.0, 0.2198], ["Si", 0.6667, 0.3333, 0.2198], ["Si", 0.8333, 0.6667, 0.2198], ["Si", 0.8333, 0.1667, 0.2198], ["C", 0.1667, 0.6667, 0.2335], ["C", 0.3333, 0.0, 0.2335], ["C", 0.1667, 0.1667, 0.2335], ["C", 0.3333, 0.5, 0.2335], ["C", 0.5, 0.8333, 0.2335], ["C", 0.5, 0.3333, 0.2335], ["C", 0.6667, 0.6667, 0.2335], ["C", 0.8333, 0.0, 0.2335], ["C", 0.6667, 0.1667, 0.2335], ["C", 0.8333, 0.5, 0.2335], ["C", 0.0, 0.8333, 0.2335], ["C", 0.0, 0.3333, 0.2335], ["H", 0.1667, 0.6667, 0.2569], ["H", 0.3333, 0.0, 0.2569], ["H", 0.1667, 0.1667, 0.2569], ["H", 0.3333, 0.5, 0.2569], ["H", 0.5, 0.8333, 0.2569], ["H", 0.5, 0.3333, 0.2569], ["H", 0.6667, 0.6667, 0.2569], ["H", 0.8333, 0.0, 0.2569], ["H", 0.6667, 0.1667, 0.2569], ["H", 0.8333, 0.5, 0.2569], ["H", 0.0, 0.8333, 0.2569], ["H", 0.0, 0.3333, 0.2569], ["Ga", 0.2323, 0.0589, 0.833], ["O", 0.8245, 0.9173, 0.9223], ["O", 0.1556, 0.3495, 0.964], ["O", 0.341, 0.3616, 0.6802], ["Ga", 0.7873, 0.4748, 0.7951], ["Ga", 0.3023, 0.6157, 0.7123], ["O", 0.2885, 0.6047, 0.8831], ["O", 0.9072, 0.4098, 0.8093], ["Be", 0.2222, 0.3421, 0.7583], ["O", 0.8468, 0.652, 0.9627], ["Be", 0.4165, 0.8029, 0.757], ["O", 0.0394, 0.9582, 0.8216], ["Be", 0.0814, 0.2784, 0.8969], ["O", 0.8626, 0.4892, 0.9138], ["O", 0.4796, 0.7217, 0.7778], ["O", 0.0513, 0.5904, 0.8599], ["O", 0.6593, 0.1531, 0.7379], ["O", 0.971, 0.3983, 0.7273], ["O", 0.6699, 0.9936, 0.6816], ["O", 0.3283, 0.0801, 0.9139], ["Be", 0.0013, 0.1561, 0.6468], ["Ga", 0.5132, 0.6798, 0.9484], ["Be", 0.837, 0.8344, 0.6478], ["Be", 0.8329, 0.9672, 0.891], ["Ga", 0.5186, 0.8233, 0.6536], ["O", 0.4293, 0.6681, 0.6815], ["O", 0.0804, 0.2053, 0.7433], ["O", 0.026, 0.8108, 0.9104], ["O", 0.3789, 0.8802, 0.9066], ["O", 0.9417, 0.6643, 0.7967], ["O", 0.513, 0.7096, 0.9094], ["O", 0.5326, 0.2451, 0.6826], ["O", 0.9473, 0.1435, 0.6828], ["O", 0.8052, 0.299, 0.6786], ["O", 0.3269, 0.1595, 0.6331], ["Ga", 0.7852, 0.3486, 0.7267], ["O", 0.2115, 0.5301, 0.8257], ["O", 0.4406, 0.4044, 0.905], ["Be", 0.8151, 0.9859, 0.9525], ["O", 0.3544, 0.684, 0.9637], ["Ga", 0.8796, 0.7017, 0.7022], ["O", 0.6839, 0.1441, 0.8015], ["O", 0.3442, 0.6559, 0.6322], ["O", 0.0109, 0.7979, 0.7323], ["O", 0.1484, 0.4673, 0.6846], ["O", 0.4873, 0.5542, 0.8465], ["Be", 0.0063, 0.6977, 0.6455], ["O", 0.2446, 0.7673, 0.8054], ["O", 0.9604, 0.9791, 0.8731], ["Ga", 0.5562, 0.0005, 0.7123], ["Ga", 0.3803, 0.7069, 0.8124], ["Ga", 0.3273, 0.2517, 0.9278], ["O", 0.2002, 0.9372, 0.7696], ["O", 0.8334, 0.8311, 0.683], ["O", 0.8068, 0.1312, 0.9646], ["O", 0.4366, 0.3072, 0.7293], ["O", 0.284, 0.3708, 0.7895], ["Ga", 0.9517, 0.6395, 0.8868], ["O", 0.4734, 0.4809, 0.6337], ["O", 0.1464, 0.1824, 0.909], ["Ga", 0.6507, 0.8015, 0.7497], ["O", 0.5164, 0.0341, 0.9631], ["Be", 0.8024, 0.1487, 0.6678], ["O", 0.9637, 0.1811, 0.8107], ["O", 0.5326, 0.093, 0.8687], ["O", 0.5165, 0.8274, 0.7289], ["Ga", 0.2142, 0.8677, 0.7332], ["O", 0.9931, 0.522, 0.6338], ["Ga", 0.6156, 0.4702, 0.7381], ["Be", 0.3875, 0.7447, 0.9005], ["Be", 0.8594, 0.3371, 0.9116], ["O", 0.63, 0.4792, 0.8132], ["Be", 0.4414, 0.182, 0.71], ["O", 0.1817, 0.852, 0.9634], ["O", 0.0984, 0.3439, 0.8655], ["O", 0.8545, 0.6926, 0.8593], ["Be", 0.9453, 0.05, 0.7489], ["Ga", 0.0463, 0.2941, 0.7109], ["O", 0.2555, 0.7181, 0.7382], ["Ga", 0.1433, 0.3196, 0.8274], ["Ga", 0.5312, 0.0469, 0.8303], ["O", 0.9973, 0.6569, 0.6794], ["O", 0.7142, 0.1886, 0.915], ["O", 0.7042, 0.3918, 0.761], ["O", 0.707, 0.3344, 0.9632], ["Ga", 0.417, 0.5356, 0.8865], ["O", 0.7556, 0.8336, 0.8338], ["O", 0.9761, 0.9999, 0.6343], ["Ga", 0.3426, 0.9538, 0.9408], ["Be", 0.1534, 0.5167, 0.8638], ["Be", 0.6652, 0.8969, 0.8478], ["O", 0.8541, 0.164, 0.6347], ["O", 0.7203, 0.9973, 0.8749], ["Ga", 0.686, 0.637, 0.8397], ["Be", 0.9155, 0.8705, 0.8478], ["Be", 0.8536, 0.2421, 0.8076], ["O", 0.8558, 0.6995, 0.634], ["O", 0.2936, 0.4521, 0.7312], ["Be", 0.8474, 0.4939, 0.9491], ["O", 0.0044, 0.3388, 0.9167], ["Be", 0.0563, 0.3915, 0.948], ["Be", 0.67, 0.2956, 0.6647], ["O", 0.335, 0.1839, 0.9638], ["O", 0.9205, 0.9521, 0.7757], ["Ga", 0.4499, 0.3129, 0.6541], ["O", 0.3825, 0.0616, 0.8129], ["Ga", 0.0711, 0.6087, 0.8189], ["O", 0.8075, 0.9685, 0.7304], ["O", 0.673, 0.8405, 0.9666], ["Be", 0.6007, 0.0951, 0.7707], ["O", 0.501, 0.9688, 0.6352], ["O", 0.7503, 0.4977, 0.7089], ["O", 0.6478, 0.3413, 0.6346], ["O", 0.5099, 0.5207, 0.9639], ["O", 0.5176, 0.8636, 0.8343], ["Be", 0.651, 0.086, 0.8883], ["Be", 0.8179, 0.9646, 0.6961], ["Ga", 0.0019, 0.832, 0.7746], ["O", 0.3789, 0.0123, 0.7132], ["Be", 0.3561, 0.3732, 0.7126], ["Be", 0.3757, 0.0088, 0.886], ["O", 0.1501, 0.3174, 0.6344], ["Be", 0.9593, 0.03, 0.8056], ["Ga", 0.9841, 0.4792, 0.6731], ["O", 0.677, 0.8239, 0.634], ["O", 0.4534, 0.9537, 0.7708], ["Ga", 0.9184, 0.8243, 0.9403], ["Ga", 0.311, 0.4908, 0.6555], ["Ga", 0.4272, 0.4025, 0.8167], ["Be", 0.6825, 0.1717, 0.9492], ["O", 0.6891, 0.6577, 0.7466], ["O", 0.9899, 0.4837, 0.9635], ["O", 0.2789, 0.2516, 0.8374], ["O", 0.1473, 0.8182, 0.6331], ["O", 0.9659, 0.98, 0.9659], ["Be", 0.3164, 0.9293, 0.7897], ["O", 0.2319, 0.9702, 0.8665], ["Ga", 0.1231, 0.0061, 0.8941]]}, "definitions": "The barrier for holes is the channel's valence edge less the insulator's, and that for electrons is the insulator's conduction edge less the channel's. By our own rule, the glass's valence edge passes over one filled level for every 20 anions, which in oxides usually puts it 0.2 to 0.7 eV under the highest, and with nitrogen can put it further. Its conduction edge passes over up to as many empty levels that are spread over fewer than ten atoms.", "run_times": ["r²SCAN and HSE06 on the channel's crystal (8 atoms): 8 s on 16 vCPUs (Intel Xeon).", "melt, quench and vibrations of the glass with PET-MAD, 6 runs (135 atoms): 3,420 to 3,479 s each on 4 vCPUs (AMD EPYC).", "r²SCAN relaxation of the glass in the DFT code, 6 runs (135 atoms): 154 to 451 s each on 16 vCPUs (AMD EPYC).", "levels of the glass in the DFT code, once with HSE06 and twice with dielectric-dependent PBE0, 6 runs (135 atoms): 289 to 646 s each on 16 vCPUs (AMD EPYC, Intel Xeon).", "melt and quench of the insulator on the channel with PET-MAD, 10 runs (306 atoms): 882 to 3,652 s each on 16 vCPUs (AMD EPYC, Intel Xeon).", "r²SCAN relaxation of the stack in the DFT code, 10 runs (402 atoms): 173 to 358 s each on 16 vCPUs (AMD EPYC, Intel Xeon)."]}